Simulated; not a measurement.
{"formula": "Mo2Al", "space_group": "P-3m1", "property": "orbital make-up of the electronic states", "method": {"name": "r²SCAN, with Löwdin's projections of the states", "program": "our DFT code", "known_error": "In our tests on 61 crystals, our DFT code and VASP agreed within 0.05 eV on a centre and 1 point on a share nine times in ten, but another choice of orbitals often changes a share by 10 to 60% of itself, and typically moves a centre by 0.1 eV, or by 0.3 for an early metal's d and 0.7 for a metal's p."}, "notes": ["Our DFT code projects the states on free atoms' orbitals, made orthogonal by Löwdin's method, and our own script averages over energy, so counts and shares are approximate.", "A shell's centre is the mean energy of the middle 80% of its filled states, over all its element's atoms, and its marks are the means around their 10% and 90% points. Its count includes its share of the bonds, so a formally empty shell has one too.", "Energies are from the Fermi level, and states are counted down to −17 eV. A shell may have gaps between its marks, so its centre is a mean and needn't be a level. Weight in a distant band can pull a mark far out, and the centre too.", "Densities of states are of both spins, and are converged to about 5%, except beside narrow peaks and in dips. Those at the Fermi level are averaged over about 0.1 eV, so beside a steep edge they take in its tail.", "The rest of the states lies in shells that aren't named, such as most elements' outer s, or in no orbital, as between the atoms. Most metals' empty p shells aren't projected on, so their neighbours' counts and shares take in part of that weight."], "values": {"filled_shells": {"Mo 4d": {"electrons_per_atom": 5.3, "centre_eV": -2.64, "lower_mark_eV": -4.9, "upper_mark_eV": -0.9}, "Al 3p": {"electrons_per_atom": 2.2, "centre_eV": -3.65, "lower_mark_eV": -6.5, "upper_mark_eV": -1.1}}, "states_at_the_fermi_level_per_eV_per_atom": 0.47, "mean_states_per_eV_per_atom_in_ranges_from_the_fermi_level": {"−1.5 to 0 eV": 0.63, "−0.3 to 0 eV": 0.5, "0 to 0.3 eV": 0.48, "0 to 1.5 eV": 0.5}, "shares_at_the_fermi_level_percent": {"Mo 4d": 83, "Al 3p": 11, "the rest": 7}, "states_at_the_fermi_level_per_eV_per_atom_of_its_element": {"Mo 4d": 0.58, "Al 3p": 0.15}}, "structure": {"cell": {"a": 4.422, "c": 2.714}, "sites": [["Mo", "2d", "1/3", "2/3", 0.3773], ["Al", "1a", 0, 0, 0]], "relaxed_in": "r²SCAN", "starting_structure": "a calculated one from the Alexandria database"}, "ground_state": {"method": "r²SCAN", "program": "our DFT code", "energy_above_hull_meV_per_atom": 91, "magnetic_order": "none"}, "notes_on_the_results": {"notes": ["Within 1.5 eV of the Fermi level the density of states, per eV and atom and averaged over about 0.1 eV, is highest (1.10) at −1.30 eV. Within 1.5 eV of the Fermi level it is lowest (0.39) at −0.55 eV."]}, "run_times": {"this_property": ["Our DFT code, r²SCAN single point with density of states (3 atoms, 1,053 k-points, 6,936-point k-mesh for the density of states): 23 s on 4 vCPUs (Intel Xeon)."]}}